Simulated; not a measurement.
{"formula": "Cs3Ga2F9", "space_group": "P6_3/mmc", "property": "refractive index and optical absorption", "method": {"name": "r²SCAN by independent particles, moved to HSE06's gap, without excitons, local fields, phonons or spin–orbit coupling", "program": "dft", "known_error": "In our tests on 54 crystals with direct gaps over 1.2 eV, it missed the refractive index measured below the gap by 3% on average, while Abbe numbers were about a quarter too high, and absorption near the edge was often only half the measured."}, "notes": ["The onsets rest on HSE06's gap, which is too narrow in such halides, and leave out excitons, which lower a real edge and so take back part of that error. In our tests on five, that gap lay from 1.5 eV under the measured edge of absorption to 0.3 above it.", "The remaining notes are on the crystal's structure and ground state.", "The gap of a halide in r²SCAN is typically 25 to 35% too narrow, by our tests."], "structure": {"cell": {"a": 6.309, "c": 14.702}, "sites": [["Cs", "2c", "1/3", "2/3", 0.25], ["Cs", "4f", "1/3", "2/3", 0.5665], ["Ga", "4e", 0, 0, 0.1533], ["F", "6h", 0.8695, 0.739, 0.25], ["F", "12k", 0.1481, 0.2962, 0.0955]], "relaxed_in": "r²SCAN", "starting_structure": "a calculated one from the Materials Cloud three-dimensional crystals database, as copied in the data set Massive Atomic Diversity"}, "values": {"refractive_index_at_long_wavelengths": 1.48, "electronic_permittivity": 2.21, "refractive_index_at_589_nm": 1.49, "birefringence_at_long_wavelengths": 0.003, "birefringence_at_589_nm": 0.003, "abbe_number": 92, "onset_of_direct_absorption_at_1_per_μm_eV": 8.46, "onset_above_band_gap_eV": 0.1, "onset_of_direct_absorption_at_10_per_μm_eV": 9.14, "direct_absorption_at_589_nm_per_μm": 0, "efficiency_of_an_ideal_solar_cell_0.5_μm_thick_by_direct_absorption_percent": 0.0}, "ground_state": {"method": "r²SCAN", "program": "dft", "energy_above_hull_meV_per_atom": 0, "magnetic_order": "none"}, "notes_on_the_results": {"notes": ["Every transition is moved up by 1.33 eV, which makes the least direct gap 8.41 eV, as in HSE06. The band gap in HSE06 is 8.37 eV, and without phonons nothing is absorbed between the two.", "The transition across r²SCAN's least direct gap, at Γ, is allowed: its Kane energy 2|p|²/m is 1.90 eV, as a mean over polarisations (0.00 across c and 5.7 along c). Another strong transition lies only 0.10 eV higher, and isn't counted.", "Some polarisation reaches 1 per μm at 8.41 eV, and at 8.54 eV all of them do, a spread of 0.13 eV. By axis, it is first reached at 8.54 eV across c and 8.41 eV along c.", "Up to 15 eV, the mean ε₂, smoothed, has peaks of 1.1 at 9.8 eV, 1.7 at 11.7 eV and 2.2 at 13.1 eV."]}, "run_times": {"this_property": ["HSE06 single point with band energies (28 atoms, 18 k-points, bands at 2 k-points): 41 s on 16 vCPUs (AMD EPYC).", "r²SCAN single point with independent-particle optics, 2 runs (28 atoms, 50 k-points): 34 s (1 k-point for the optics, 73 empty bands) and 17 min (115 empty bands) on 4 vCPUs (AMD EPYC).", "Together these used 80 vCPU-minutes."]}}